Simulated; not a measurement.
{"material": "A free film of polar orthorhombic (Pca2₁) Hf0.5Zr0.5O2 with (010) faces, 6 layers of cations thick, in a 2×1 cell, at its crystal's own lattice, bare", "series": ["A free film of polar orthorhombic (Pca2₁) Hf0.5Zr0.5O2 with (010) faces, 6 layers of cations thick, at its crystal's own lattice, bare. What changes is the cell, in which a larger one allows more reconstructions.", "A free film of a compound in the phase polar orthorhombic (Pca2₁) with (010) faces, 6 layers of cations thick, in a 2×1 cell, at its crystal's own lattice, bare. What changes is the compound."], "method": "Plane-wave PAW DFT in VASP 6.6.1, with static nuclei and a 600 eV cutoff, on a neutral periodic film of Zr12Hf12O48 with 14 Å of vacuum and a dipole correction. It was cut from the crystal's r²SCAN+rVV10 structure (indexed on a cell of 5.248, 5.039 and 5.061 Å at 90.0°, 90.2° and 90.0°), with a face of 10.123 × 5.248 Å at 90.2°. Hf and Zr fill alternate planes, which cross the film. Energies are on a 1×2 k-mesh that is shifted off Γ. Levels are on a 1×2 one with Γ, which can miss a band's edge, and so are HSE06's energies, as differences from r²SCAN+rVV10's. One-shot HSE06 is HSE06's energy and levels on r²SCAN+rVV10's orbitals, without self-consistency. There is no vibrational energy, substrate or electrode. The learned potential PET-MAD, with an electrostatic term of ours, relaxed 288 arrangements of a face on 1 cut between the layers of cations, with the inside held, and then 38 whole films. It also relaxed 8 starts made from the forms that like films take at another thickness or strain, in a smaller cell or in a like compound, or from its own with Hf and Zr exchanged. With steps from PET-MAD, r²SCAN+rVV10 relaxed 4 structures, and this is the lowest that keeps the phase. The others ended +0.12, +0.17 and -1.21 eV from it. No larger cell was searched, and no other phase unless this film or a like one fell into it. Every atom was free, with no symmetry. The other functionals' values are single points on that structure and on its crystal's. By our own marks, a film keeps its phase if at most a twentieth of its middle layers' bonds break, as few are new, and as vectors they lie within 0.35 Å of the crystal's on average. A bond that moves by over 1.2 Å counts as broken.", "known_errors": ["r²SCAN+rVV10's bare surface energies, as means over Wulff shapes, against 17 measured on oxides, nearly all by calorimetry on powders: 28% off on average (our mark is 25%), and 7 are too large in size; the changes between them are 79% off (mark 50%), and 37 of 49 go the right way. This missed our marks. The measurements disagree too: monoclinic ZrO2 has 3.45 J/m² by its heat of solution (Radha et al., 2009), and 1.93 by that of adsorbing water (Drazin and Castro, 2015).", "r²SCAN+rVV10's shifts of the outer atoms, against 18 from diffraction on TiO2, Al2O3, MgO and ZnO: 64% off on average (our mark is 40%), and 12 are too large in size; 16 of 18 have the right sign. This missed our marks.", "The crystals' ionisation energies in HSE06, one-shot or self-consistent, against 9 from photoemission on oxides and GaN: 7% off on average (our mark is 10%), and 3 are too large in size; the changes between them are 71% off (mark 50%), and 24 of 27 go the right way. This missed our marks.", "A search with twice the effort, from another seed, found a lower form, by over 0.02 J/m², in 0 of 40 bare films that keep their phase. The largest gain was 0.00 J/m², or 0% of their mean surface energy.", "The records give the forms so found, but a film with no such start may have missed as much.", "In PBEsol, Quantum ESPRESSO's energies for each area differ from VASP's by 1.1% on average, in 82 of our bare films.", "On average over the 306 of our bare Hf0.5Zr0.5O2 films that had both, one-shot HSE06 differs from self-consistent HSE06 by 0.2% in the energy for each area, +0.05 eV (+0.6%) in the ionisation energy and +0.13 eV (+2.4%) in the gap."], "doubts": ["Some of these results are doubtful; see the notes after them."], "thickness_at_the_crystal's_density_nm": 1.51, "r²SCAN+rVV10_phase": "Of the 80 bonds that its middle has as cut, it has broken 0, and it has made 0 new. As vectors they lie 0.14 Å from the crystal's. The coordination there is 6.7. So it keeps its phase. It is only metastable, as another film that was found lies 1.21 eV a cell (51 meV per cation) lower in r²SCAN+rVV10, at the same lattice. Of the 88 bonds that that one's middle has as cut, it has broken 10, and it has made 4 new. As vectors they lie 0.64 Å from the crystal's. The coordination there is 6.4. So it has left its phase, as it was cut. Of the compound's crystals that we calculated, each turned and strained to fit, the nearest to its middle is polar orthorhombic (Pca2₁), with the atoms a root-mean-square 0.17 Å off, and the next is non-polar orthorhombic (Pbcn), at 0.34 Å. That is no close fit.", "energies": {"about": "The film's energy over that of its crystal, for the area of its two faces, so it's their mean.", "surface_energy_J_per_m2": {"r²SCAN+rVV10": 2.036, "r²SCAN": 1.765, "PBEsol": 1.64, "LDA": 1.907, "one-shot HSE06": 1.602, "HSE06": 1.598, "spread_as_percent_of_the_main_value": 22}, "the_compound's_usual_phase": "monoclinic (P2₁/c)", "the_film's_energy_over_that_phase's_crystal_meV_per_cation": {"r²SCAN+rVV10": 601.1, "r²SCAN": 542.3, "PBEsol": 508.4, "LDA": 570.2, "one-shot HSE06": 508.9, "HSE06": 508.1}, "its_own_crystal's_part_of_that_meV_per_cation": {"r²SCAN+rVV10": 38.7, "r²SCAN": 54.6, "PBEsol": 55.2, "LDA": 43.3, "one-shot HSE06": 66.1, "HSE06": 66.5}}, "r²SCAN+rVV10_stress": {"about": "The film's stress beyond its crystal's, as the mean of its two faces. It's positive where a face would shrink, and x is along the cell's first axis.", "surface_stress_N_per_m": {"xx": -1.42, "yy": 0.64, "xy": 3.08}}, "r²SCAN+rVV10_polarisation": {"cations'_mean_shift_against_the_anions_along_x_y_and_the_normal_A": {"in_the_crystal": [-0.288, 0.015, 0.0], "in_the_film's_middle": [-0.269, 0.046, 0.0]}, "about_that_shift": "The film's is the crystal's, plus the mean change in each middle cation's offset from the centre of the 8 anions that are its nearest in the unstrained crystal.", "that_shift_in_the_middle_along_the_crystal's_as_percent_of_it": 94}, "levels_eV": {"the_top's_vacuum_over_the_bottom's": {"r²SCAN+rVV10": 0.0, "r²SCAN": 0.0, "PBEsol": 0.0, "LDA": 0.0, "HSE06": 0.0}, "about_the_edges": "Against the vacuum beside each face. The film's own edges are its last filled and first empty levels, wherever in the film they lie. The crystal's edges are those of the bulk, placed by the mean potential at the middle layers' cations, so they leave out surface states and confinement.", "the_film's_own_edges": {"r²SCAN+rVV10": {"top": {"ionisation_energy": 8.07, "electron_affinity": 3.9}, "bottom": {"ionisation_energy": 8.07, "electron_affinity": 3.9}, "gap": 4.18}, "one-shot HSE06": {"top": {"ionisation_energy": 8.84, "electron_affinity": 3.45}, "bottom": {"ionisation_energy": 8.84, "electron_affinity": 3.45}, "gap": 5.4}, "HSE06": {"top": {"ionisation_energy": 8.84, "electron_affinity": 3.56}, "bottom": {"ionisation_energy": 8.84, "electron_affinity": 3.56}, "gap": 5.28}}, "the_crystal's_edges": {"r²SCAN+rVV10": {"top": {"ionisation_energy": 8.39, "electron_affinity": 3.82}, "bottom": {"ionisation_energy": 8.39, "electron_affinity": 3.82}, "gap": 4.57}, "one-shot HSE06": {"top": {"ionisation_energy": 9.14, "electron_affinity": 3.35}, "bottom": {"ionisation_energy": 9.14, "electron_affinity": 3.35}, "gap": 5.8}, "HSE06": {"top": {"ionisation_energy": 9.18, "electron_affinity": 3.47}, "bottom": {"ionisation_energy": 9.18, "electron_affinity": 3.47}, "gap": 5.71}}}, "r²SCAN+rVV10_structure": {"about": "Coordinations are Hoppe's effective ones, with their weighted bond lengths. An anion's charge is Bader's, with its hydrogens'. A face's anions are those down to 1.2 Å under its outer layer of cations.", "space_group_within_0.05_A": "Pc", "its_cut_leaves_two_like_faces": true, "the_crystal": {"coordination": 6.8, "bond_A": 2.139, "bader_charge_e": 2.67, "anions": ["8 O on 3 cations at 2.11 Å, -1.33 e", "8 O on 4 cations at 2.18 Å, -1.34 e"]}, "layers_of_cations_from_the_top": {"coordination": [5.1, 6.6, 6.7, 6.7, 6.6, 5.1], "bond_A": [2.062, 2.133, 2.138, 2.138, 2.133, 2.062], "bader_charge_e": [2.58, 2.66, 2.66, 2.66, 2.66, 2.58]}, "spacings_between_them_A": [2.434, 2.676, 2.355, 2.676, 2.434], "their_changes_from_the_crystal's_percent": [3.8, -0.7, 0.5, -0.7, 3.8], "each_face's_anions_and_any_foreign_ones_inside": {"top": ["4 O on 2 cations at 1.97 Å, -1.22 e", "1 O on 3 cations at 2.12 Å, -1.35 e", "2 O on 4 cations at 2.22 Å, -1.37 e"], "bottom": ["4 O on 2 cations at 1.97 Å, -1.22 e", "1 O on 3 cations at 2.12 Å, -1.35 e", "2 O on 4 cations at 2.22 Å, -1.37 e"]}, "cell_A": [[10.123, 0.0, 0.0], [-0.019, 5.248, 0.0], [0.0, 0.0, 29.0]], "fractional_positions": {"O": "0.7084 0.3637 0.7589; 0.9911 0.3491 0.7582; 0.4888 0.7784 0.7522; 0.2096 0.7916 0.7479; 0.7257 0.8849 0.6942; 0.2388 0.2548 0.6860; 0.4964 0.2574 0.6852; 0.9929 0.7351 0.6735; 0.9863 0.2301 0.6734; 0.7474 0.3796 0.6703; 0.2436 0.7340 0.6619; 0.4927 0.7610 0.6609; 0.2983 0.1168 0.6018; 0.8038 0.1241 0.6002; 0.5437 0.3598 0.5984; 0.0638 0.3283 0.5943; 0.0333 0.8137 0.5820; 0.7894 0.6319 0.5751; 0.5586 0.8761 0.5744; 0.3049 0.6233 0.5723; 0.7448 0.2697 0.5072; 0.9964 0.2313 0.5069; 0.2461 0.2616 0.5068; 0.4967 0.2360 0.5051; 0.9967 0.7360 0.4949; 0.7461 0.7616 0.4932; 0.4964 0.7313 0.4931; 0.2448 0.7697 0.4928; 0.8049 0.1233 0.4277; 0.0586 0.3761 0.4256; 0.2893 0.1319 0.4249; 0.5332 0.3136 0.4180; 0.5638 0.8282 0.4057; 0.0437 0.8597 0.4016; 0.3038 0.6241 0.3998; 0.7983 0.6167 0.3982; 0.9927 0.2609 0.3391; 0.7436 0.2339 0.3381; 0.2474 0.8794 0.3297; 0.4863 0.7300 0.3266; 0.4929 0.2350 0.3265; 0.9964 0.7572 0.3148; 0.7388 0.7547 0.3140; 0.2257 0.3847 0.3058; 0.7096 0.2914 0.2521; 0.9888 0.2781 0.2478; 0.4912 0.8485 0.2418; 0.2084 0.8635 0.2411", "Zr": "0.8412 0.1755 0.7256; 0.3606 0.9388 0.7117; 0.3668 0.4567 0.6334; 0.9024 0.4927 0.6259; 0.3756 0.9692 0.5425; 0.8666 0.9684 0.5408; 0.3666 0.4684 0.4592; 0.8756 0.4692 0.4574; 0.4024 0.9926 0.3741; 0.8668 0.9566 0.3666; 0.8606 0.4386 0.2883; 0.3412 0.6752 0.2744", "Hf": "0.1115 0.5219 0.7156; 0.6105 0.5757 0.7143; 0.6269 0.0609 0.6362; 0.1142 0.0132 0.6361; 0.6167 0.5349 0.5412; 0.1257 0.5301 0.5379; 0.6257 0.0301 0.4621; 0.1167 0.0349 0.4588; 0.6142 0.5131 0.3639; 0.1269 0.5608 0.3638; 0.1106 0.0755 0.2857; 0.6115 0.0217 0.2844"}}, "notes_on_the_results": {"doubts": ["Any faces with which it leaves its phase are passed over, so its faces needn't be those that it has at other thicknesses.", "It isn't the lowest form, as in the face's smallest cell a film that we count as having left this phase lies 0.23 J/m² lower in r²SCAN+rVV10.", "No barrier towards the lower film was calculated, so this one may only rest on a shoulder on the way there."]}, "run_times": ["a crystal's r²SCAN+rVV10 relaxation in VASP, with steps from PET-MAD, 5 runs (12 to 24 atoms): 246 to 776 s each on 16 vCPUs (AMD EPYC, Intel Xeon).", "a search of the faces with the learned potential PET-MAD, 4 runs (36 to 72 atoms): 166 to 295 s each on 16 vCPUs (AMD EPYC, Intel Xeon).", "a film's r²SCAN+rVV10 relaxation in VASP, with steps from PET-MAD, 9 runs (36 to 72 atoms): 565 to 1,579 s each on 16 vCPUs (AMD EPYC, Intel Xeon).", "relaxations with the learned potential PET-MAD, 10 runs (36 to 72 atoms): 29 to 117 s each on 8 vCPUs (AMD EPYC, Intel Xeon).", "a film's single points in VASP, in r²SCAN+rVV10, r²SCAN, PBEsol and the LDA, with Bader's charges by critic2 (72 atoms): 1,946 s on 16 vCPUs (AMD EPYC).", "a film's one-shot HSE06 single point in VASP, after one in r²SCAN+rVV10 (72 atoms): 1,033 s on 16 vCPUs (AMD EPYC).", "a film's HSE06 single point in VASP, after one in r²SCAN+rVV10 (72 atoms): 5,017 s on 32 vCPUs (AMD EPYC).", "a crystal's single points in VASP, in r²SCAN+rVV10, r²SCAN, PBEsol and the LDA, with Bader's charges by critic2 (24 atoms): 301 s on 8 vCPUs (AMD EPYC).", "a crystal's one-shot HSE06 single point in VASP, after one in r²SCAN+rVV10 (24 atoms): 190 s on 16 vCPUs (AMD EPYC).", "a crystal's HSE06 single point in VASP, after one in r²SCAN+rVV10, 3 runs (12 to 24 atoms): 929 to 1,183 s each on 32 vCPUs (AMD EPYC).", "a crystal's single points in VASP, in r²SCAN+rVV10, r²SCAN, PBEsol and the LDA, with Bader's charges by critic2, 2 runs (12 atoms): 169 to 322 s each on 16 vCPUs (AMD EPYC).", "a crystal's one-shot HSE06 single point in VASP, after one in r²SCAN+rVV10, 2 runs (12 atoms): 174 to 210 s each on 8 vCPUs (AMD EPYC)."]}